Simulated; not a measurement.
{"formula": "W3Pt2N", "space_group": "P4_132", "property": "orbital make-up of the electronic states", "method": {"name": "r²SCAN, with Löwdin's projections of the states", "program": "our DFT code", "known_error": "In our tests on 61 crystals, our DFT code and VASP agreed within 0.05 eV on a centre and 1 point on a share nine times in ten, but another choice of orbitals often changes a share by 10 to 60% of itself, and typically moves a centre by 0.1 eV, or by 0.3 for an early metal's d and 0.7 for a metal's p."}, "notes": ["Our DFT code projects the states on free atoms' orbitals, made orthogonal by Löwdin's method, and our own script averages over energy, so counts and shares are approximate.", "A shell's centre is the mean energy of the middle 80% of its filled states, over all its element's atoms, and its marks are the means around their 10% and 90% points. Its count includes its share of the bonds, so a formally empty shell has one too.", "What a shell has below the lowest energy that is counted, as in the 2s bands of N, O and F, is left out, so its count can be short.", "Energies are from the Fermi level, and states are counted down to −12 eV. A shell may have gaps between its marks, so its centre is a mean and needn't be a level. Weight in a distant band can pull a mark far out, and the centre too.", "Densities of states are of both spins, and are converged to about 5%, except beside narrow peaks and in dips. Those at the Fermi level are averaged over about 0.1 eV, so beside a steep edge they take in its tail.", "The rest of the states lies in shells that aren't named, such as most elements' outer s, or in no orbital, as between the atoms. Most metals' empty p shells aren't projected on, so their neighbours' counts and shares take in part of that weight.", "These states are calculated without spin–orbit coupling, which would split Pt 5d and W 5d."], "values": {"filled_shells": {"W 5d": {"electrons_per_atom": 4.8, "centre_eV": -3.48, "lower_mark_eV": -7.3, "upper_mark_eV": -0.7}, "Pt 5d": {"electrons_per_atom": 8.8, "centre_eV": -4.44, "lower_mark_eV": -6.7, "upper_mark_eV": -1.5}, "N 2p": {"electrons_per_atom": 4.1, "centre_eV": -6.71, "lower_mark_eV": -8.8, "upper_mark_eV": -3.1}}, "states_at_the_fermi_level_per_eV_per_atom": 0.22, "mean_states_per_eV_per_atom_in_ranges_from_the_fermi_level": {"−1.5 to 0 eV": 0.62, "−0.3 to 0 eV": 0.33, "0 to 0.3 eV": 0.33, "0 to 1.5 eV": 0.56}, "shares_at_the_fermi_level_percent": {"W 5d": 61, "Pt 5d": 26, "N 2p": 4, "the rest": 9}, "states_at_the_fermi_level_per_eV_per_atom_of_its_element": {"W 5d": 0.27, "Pt 5d": 0.18, "N 2p": 0.055}}, "structure": {"cell": {"a": 6.863}, "sites": [["W", "12d", 0.125, 0.1984, 0.4484], ["Pt", "8c", 0.0549, 0.0549, 0.0549], ["N", "4a", 0.375, 0.375, 0.375]], "relaxed_in": "r²SCAN", "starting_structure": "a calculated one from the Alexandria database"}, "ground_state": {"method": "r²SCAN", "program": "our DFT code", "energy_above_hull_meV_per_atom": 50, "magnetic_order": "none"}, "notes_on_the_results": {"notes": ["Within 1.5 eV of the Fermi level the density of states, per eV and atom and averaged over about 0.1 eV, is highest (0.97) at +1.35 eV. Within 1.5 eV of the Fermi level it is lowest (0.20) at −0.05 eV."]}, "run_times": {"this_property": ["Our DFT code, r²SCAN single point with density of states (24 atoms, 5×5×5 k-mesh, 10×10×10 k-mesh for the density of states): 2.2 min on 16 vCPUs (Intel Xeon)."]}}